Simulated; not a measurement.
{"title": "Ir dissolved in NbC", "series": ["Guests in NbC, between the sites", "Guests in NbC, on the C site", "Guests in NbC, on the Nb site", "Ir in conducting carbides, between the sites", "Ir in conducting carbides, on a metal's site", "Ir in conducting carbides, on a non-metal's site"], "method": "Plane-wave PAW DFT in our DFT code, in a neutral periodic cell of the ideal crystal, of fixed size, at 0 K, with no zero-point energy or spin–orbit coupling. The learned potential PET-OMat-S 1.0 proposed starting structures, and gives none of the values. r²SCAN relaxed them with quicker settings: a 2×2×2 k-mesh, a smearing of 0.2 eV, coarser grids, larger cores for a host's late metals, and plane waves that fade out around 390 eV. r²SCAN's energies are single points at those structures, on a 5×5×5 mesh (interpolated from a coarser one) with that cutoff at 570 eV and a search for lower electronic and magnetic states, and are extrapolated from a smearing of 0.1 eV to none. PBEsol, RPBE and optB86b-vdW gave single points on the coarse mesh, with spin only where r²SCAN has moments and with those structures stretched to each one's own lattice, and take r²SCAN's correction for the mesh.", "definitions": "A solution energy is that of putting one guest atom in the crystal, and is positive where that costs energy. The guest comes from face-centred cubic Ir. A removed host atom goes to a reservoir at either of two limits. Each is where the host meets that pure element (body-centred cubic Nb; diamond) or, if that comes first, where the other element's vacancies cost nothing. Each method has its own limits, which are named as in r²SCAN. These are outer bounds, which ignore antisites, the host's other compounds and any that the guest would form. A relaxation volume is by how much the defect would swell a free crystal, from the cell's pressure. The strain energy is roughly what that swelling would take off the solution energy, and hasn't been taken off. A route's highest saddle includes the making of any vacancy, and so is its activation energy in equilibrium, along its easiest direction. Routes and sites that aren't listed aren't compared, and may be lower.", "known_errors": "These solution energies haven't been checked against measurements. Interstitials' barriers in compounds haven't been checked against measurements. In compounds, activation energies were on average 51% off the measured ones, and 9 of 10 were too high. That misses our mark for the values. In tests, a final mesh 1.6 times as dense moved 9 solution energies by 0.03 eV on average (0.9% of their size, and 0.06 eV at most). Cells of twice the size moved 15 solution energies by 0.05 eV on average (1.4% of their size, and 0.19 eV at most). VASP in our DFT code's place moved 9 solution energies by 0.01 eV on average (0.3% of their size, and 0.03 eV at most).", "doubts": ["Some of these results are doubtful; see the notes after them."], "host": {"name": "NbC", "structure": "rock salt", "space_group": "Fm-3m (225)", "r²SCAN lattice constants, Å": [4.482, 4.482, 4.482], "r²SCAN bulk modulus, GPa": 311, "supercell": "128 sites, at least 12.68 Å from their images", "formation energy, eV per atom": {"r²SCAN": -0.69, "PBEsol": -0.63, "RPBE": -0.61, "optB86b-vdW": -0.65}, "r²SCAN mean Bader charges, e": {"Nb": 1.85, "C": -1.85}, "r²SCAN chemical potentials, in eV from the pure elements'": {"Nb-rich (where C vacancies cost nothing)": {"Nb": -1.32, "C": -0.06}, "C-rich": {"Nb": -1.38, "C": 0.0}}}, "sites": {"on the Nb site": {"solution energy, eV": {"against pure Nb": {"r²SCAN": 4.13, "PBEsol": 4.15, "RPBE": 4.0, "optB86b-vdW": 4.12}, "Nb-rich (where C vacancies cost nothing)": {"r²SCAN": 2.81, "optB86b-vdW": 2.94}, "C-rich": {"r²SCAN": 2.75, "optB86b-vdW": 2.81}}, "agreement": "r²SCAN, PBEsol, RPBE and optB86b-vdW put its value against pure Nb from 4.00 to 4.15 eV, a spread of 4% of r²SCAN's value.", "in r²SCAN": {"guest's nearest atoms' distances, Å": {"C": [2.23, 2.23, 2.23, 2.23, 2.23, 2.24]}, "guest's Bader charge, e": 0.57, "guest's Bader volume, Å³": 14.1, "guest's moment, μB": 0.0, "relaxation volume, Å³": -1.8, "those distances in the perfect crystal, Å": {"C": [2.24, 2.24, 2.24, 2.24, 2.24, 2.24]}, "guest's distance from the site, Å": 0.01, "largest move of a host atom, Å": 0.06, "strain energy of the fixed cell, eV": 0.0, "atoms around the guest (x y z from it, Å)": "C 0.00 2.23 0.00; C 0.00 -0.01 -2.23; C 2.23 -0.01 0.00; C 0.00 -0.01 2.23; C -2.23 -0.01 0.00; C 0.00 -2.24 0.00; Nb -0.01 2.22 2.24; Nb 2.24 2.22 -0.01; Nb -2.24 0.00 -2.23; Nb 2.24 -0.02 2.24; Nb 0.00 2.24 -2.25; Nb 0.01 -2.25 -2.24; Nb -2.25 2.24 0.00; Nb -2.24 -2.25 0.01; Nb 2.25 -0.01 -2.25; Nb -2.25 -0.01 2.25; Nb 2.25 -2.26 0.00; Nb 0.00 -2.26 2.25"}}, "on the C site": {"solution energy, eV": {"against pure C": {"r²SCAN": 4.21, "PBEsol": 4.42, "RPBE": 4.18, "optB86b-vdW": 4.29}, "Nb-rich (where C vacancies cost nothing)": {"r²SCAN": 4.15, "optB86b-vdW": 4.16}, "C-rich": {"r²SCAN": 4.21, "optB86b-vdW": 4.29}}, "agreement": "r²SCAN, PBEsol, RPBE and optB86b-vdW put its value against pure C from 4.18 to 4.42 eV, a spread of 6% of r²SCAN's value.", "in r²SCAN": {"guest's nearest atoms' distances, Å": {"Nb": [2.46, 2.46, 2.46, 2.46, 2.46, 2.46]}, "guest's Bader charge, e": -1.4, "guest's Bader volume, Å³": 18.6, "guest's moment, μB": 0.0, "relaxation volume, Å³": 14.0, "those distances in the perfect crystal, Å": {"Nb": [2.24, 2.24, 2.24, 2.24, 2.24, 2.24]}, "guest's distance from the site, Å": 0.0, "largest move of a host atom, Å": 0.22, "strain energy of the fixed cell, eV": 0.13, "atoms around the guest (x y z from it, Å)": "Nb 0.00 2.46 0.00; Nb 0.00 0.00 -2.46; Nb -2.46 0.00 0.00; Nb 0.00 0.00 2.46; Nb 2.46 -0.01 0.00; Nb 0.00 -2.46 0.00; C -2.26 0.00 -2.26; C 2.26 2.26 0.00; C 0.00 2.26 2.26; C 0.00 2.26 -2.26; C -2.26 -2.26 0.00; C -2.26 2.26 0.00; C 0.00 -2.26 -2.26; C 2.26 0.00 2.26; C 2.26 0.00 -2.26; C -2.26 0.00 2.26; C 2.26 -2.26 0.00; C 0.00 -2.26 2.26"}}, "added, as an interstitial": {"solution energy, eV": {"r²SCAN": 7.91, "PBEsol": 7.88, "RPBE": 7.63, "optB86b-vdW": 7.87}, "agreement": "r²SCAN, PBEsol, RPBE and optB86b-vdW put it from 7.63 to 7.91 eV, a spread of 4% of r²SCAN's value.", "in r²SCAN": {"form": "The guest is on a site of C, 0.09 Å from its centre. An atom of C (2.1 Å from the guest) lies off the sites, 1.51 Å from an atom of C.", "guest's nearest atoms' distances, Å": {"C": [2.07], "Nb": [2.45, 2.45, 2.48, 2.48, 2.52, 2.55]}, "guest's Bader charge, e": -1.17, "guest's Bader volume, Å³": 17.6, "guest's moment, μB": 0.0, "relaxation volume, Å³": 21.5, "atoms around the guest (x y z from it, Å)": "C 0.98 1.53 0.98; Nb -0.01 -0.10 -2.45; Nb -2.45 -0.10 -0.01; Nb 0.03 -0.17 2.48; Nb 2.48 -0.17 0.03; Nb -0.01 -2.52 -0.01; Nb -0.28 2.52 -0.28; C 2.06 2.16 0.13; C 0.13 2.16 2.06; C 2.25 -0.08 -2.25; C -2.25 -0.08 2.25; C -2.28 -0.09 -2.28; C -0.04 2.20 -2.36; C -2.36 2.20 -0.04; C 2.25 -2.35 0.00; C 0.00 -2.35 2.25; C 0.00 -2.34 -2.27; C -2.27 -2.34 0.00; C 2.33 -0.15 2.33", "strain energy of the fixed cell, eV": 0.31}}}, "compared": {"Nb-rich (where C vacancies cost nothing)": {"lowest of these sites": {"r²SCAN": "Nb site", "optB86b-vdW": "Nb site"}, "each route's highest saddle over the guest on its lowest site, eV": {"as an interstitial": {"r²SCAN": 6.86, "optB86b-vdW": 6.93}, "by Nb vacancies": {"r²SCAN": 7.14, "optB86b-vdW": 7.44}, "by C vacancies": {"r²SCAN": 4.07, "optB86b-vdW": 3.91}}, "lowest of these routes": {"r²SCAN": "by C vacancies", "optB86b-vdW": "by C vacancies"}}, "C-rich": {"lowest of these sites": {"r²SCAN": "Nb site", "optB86b-vdW": "Nb site"}, "each route's highest saddle over the guest on its lowest site, eV": {"as an interstitial": {"r²SCAN": 6.92, "optB86b-vdW": 7.06}, "by Nb vacancies": {"r²SCAN": 7.07, "optB86b-vdW": 7.32}, "by C vacancies": {"r²SCAN": 4.26, "optB86b-vdW": 4.28}}, "lowest of these routes": {"r²SCAN": "by C vacancies", "optB86b-vdW": "by C vacancies"}}}, "notes_on_the_results": {"doubts": ["In PBEsol and RPBE, unlike r²SCAN, this ideal crystal would gain by forming vacancies or its elements at any chemical potentials, so they have no values at the limits. In PBEsol that may come only from a slight distortion of the perfect supercell.", "The route as an interstitial has doubts, which its own record lists.", "The route by Nb vacancies has doubts, which its own record lists.", "The route by C vacancies has doubts, which its own record lists."]}, "run_times": ["r²SCAN relaxation of the perfect supercell, in our DFT code (128 atoms): 99 s on 16 vCPUs (AMD EPYC).", "r²SCAN single points at the full cutoff, on the fine mesh with a search for lower electronic states, and on the coarse mesh, in our DFT code, 7 runs (128 to 129 atoms): 32 to 50 s each on one H100.", "single points in PBEsol, RPBE, optB86b-vdW, in our DFT code, 4 runs (128 to 129 atoms): 10 to 29 s each on one H100.", "relaxations of a reference crystal or molecule in each functional, in our DFT code, 8 runs (1 to 8 atoms): 7 to 19 s each on 8 vCPUs (AMD EPYC, AMD EPYC 9755).", "a search for single sites' forms with the learned potential PET-OMat-S 1.0, which only proposes structures, 2 runs (128 atoms): 89 to 106 s each on 4 vCPUs (AMD EPYC, Intel Xeon).", "r²SCAN relaxations of one site, in our DFT code, 2 runs (128 atoms): 225 to 264 s each on 8 vCPUs (AMD EPYC 9755).", "a search for forms and paths with the learned potential PET-OMat-S 1.0, which only proposes structures (129 atoms): 1,261 s on 8 vCPUs (AMD EPYC).", "a stretch of the search for the lowest path, which is many r²SCAN relaxations and elastic bands, in our DFT code (129 atoms): 171 s on one H100."]}